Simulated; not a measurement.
{"molecule": "GaMe3", "what": "The cross section and rate for the ionisation of trimethylgallium (TMGa) by electrons, with its polarisability, in the gas", "formula": "C3H9Ga", "ligands": {"Me": "methyl"}, "about": "Each species is calculated as one molecule in vacuum, in its lowest form found. Molecules are chosen to fill series, and some have never been made.", "series": ["The ions of MMe3, in the gas", "The ions of GaMe2X, in the gas", "The ions of GaX3, in the gas", "The ions of GaCp₃₋ₙMeₙ, in the gas", "The ions of Ga(allyl)₃₋ₙMeₙ, in the gas", "The ions of GaH₃₋ₙMeₙ, in the gas", "The ions of GaMeₙ, in the gas", "The ions of GaMe₃₋ₙEtₙ, in the gas", "The ions of GaMe₃₋ₙ(iPr)ₙ, in the gas", "The ions of GaMe₃₋ₙ(tBu)ₙ, in the gas", "The ions of GaMe₃₋ₙ(CF3)ₙ, in the gas", "The ions of GaMe₃₋ₙ(vinyl)ₙ, in the gas", "The ions of GaMe₃₋ₙ(SiH3)ₙ, in the gas", "The ions of GaMe₃₋ₙFₙ, in the gas", "The ions of GaMe₃₋ₙClₙ, in the gas", "The ions of GaMe₃₋ₙBrₙ, in the gas", "The ions of GaMe₃₋ₙIₙ, in the gas", "The ions of GaMe₃₋ₙ(NCO)ₙ, in the gas", "The ions of GaMe₃₋ₙ(NH2)ₙ, in the gas", "The ions of GaMe₃₋ₙ(NHMe)ₙ, in the gas", "The ions of GaMe₃₋ₙ(NMe2)ₙ, in the gas", "The ions of GaMe₃₋ₙ(NEtMe)ₙ, in the gas", "The ions of GaMe₃₋ₙ(NEt2)ₙ, in the gas", "The ions of GaMe₃₋ₙ(OH)ₙ, in the gas", "The ions of GaMe₃₋ₙ(OMe)ₙ, in the gas", "The ions of GaMe₃₋ₙ(OEt)ₙ, in the gas", "The ions of GaMe₃₋ₙ(OiPr)ₙ, in the gas", "The ions of GaMe₃₋ₙ(SH)ₙ, in the gas", "The ions of GaMe₃₋ₙ(SMe)ₙ, in the gas", "The ions of GaMe₃₋ₙ(O2CH)ₙ, in the gas", "The ions of GaMe₃₋ₙ(OAc)ₙ, in the gas", "The ions of GaMe₃₋ₙ(acac)ₙ, in the gas"], "method": {"structure": "The lowest form found of the neutral, a singlet, from starts that the learned potential OrbMol-v2 proposed. It was relaxed in ωB97X-D3(BJ), in PySCF.", "cross_section": "The binary-encounter-Bethe (BEB) model of Kim and Rudd (Phys. Rev. A 50, 3954), a formula with no fitted constant, on the binding and kinetic energies of Hartree–Fock orbitals from PySCF 2.15.1. Those are in def2-TZVP. The level with the largest share (100%) of the orbital that ωB97X-D3(BJ)'s ion lacks is moved to ωB97M-V's vertical ionisation energy, as is any that lies above that, and the others keep Hartree–Fock's energies, which are often too deep. The rates depend strongly on those levels, so they're rougher than the peak. It's the total over all the ions that a collision gives, but leaves out excitation followed by autoionisation. Orbitals of like energies are listed together. Atoms beyond Ne have that basis uncontracted, and SBKJC core potentials, after Huo and Kim (Chem. Phys. Lett. 319, 576). Ionisation from those cores is left out.", "on_G₀W₀'s_levels": "The same sum, on ωB97X-D3(BJ)'s orbitals in that basis, with their binding energies from PySCF's G₀W₀ (density-fitted, by analytic continuation), and with no level moved. Each estimates a band of the photoelectron spectrum, without spin–orbit coupling, though beyond about 20 eV a real band often breaks up into satellites. Levels that DFT puts deeper than 40 eV only keep DFT's energies, and are marked so. A level's make-up is Löwdin's, in the free atoms' orbitals.", "dipole_and_polarisability": "ωB97M-V without its VV10 term, in PySCF, with all electrons in x2c-TZVPPall and diffuse functions. The polarisability is the electronic part alone, from the dipole in small static fields."}, "checks_against_measurements": ["On 13 measured peak cross sections of main-group molecules (etchants, CO2 and halides of Si, Ga, Ge and Sn), BEB on Hartree–Fock's levels is off by a mean of 1.54 Å² (20.6%), and it misses the limits that were set beforehand (20% in values, 50% in their differences, and 85% of those with the right sign). Its mean signed error is -9.8%, and its largest is 3.71 Å². Its differences between related molecules are 38% off, and 10 of the 11 that are clearly not zero have the right sign. On those 13, BEB on G₀W₀'s levels is off by 22.7%, and misses the limits too. On 7 more (alcohols, oxides of nitrogen and C2H2), which are too few to judge, the two are off by 12.5% and 20.6%, or 16.1% and 19.5% with a rough value for SiMe4.", "The rates, and the cross sections away from the peak, aren't checked.", "On 240 measured photoelectron bands up to 20 eV, of 50 small closed-shell molecules with no metal (matched in order), G₀W₀ is off by a mean of 0.24 eV (1.6%) and at most 1.0 eV, which passes the limit of 3% that was set beforehand. On 58 measured first bands of closed shells, many with heavy atoms, G₀W₀ is off by a mean of 0.15 eV (1.3%) and at most 0.5 eV, which passes the limit of 3% that was set beforehand. Radicals' aren't checked.", "On 16 measured polarisabilities (of hydrides, halides, three metallocenes and OsO4), ωB97M-V is off by a mean of 0.31 Å³ (3.6%), which passes the limit of 6% that was set beforehand, as do its trends. It had no case like this one, so this counts as unchecked."], "vertical_ionisation_energy_eV": {"ωB97M-V": 9.59, "PBE0-D3(BJ)": 9.37, "r²SCAN-D4": 9.22, "B2GP-PLYP-D3(BJ)": 9.54, "CCSD(T)": 9.67}, "Hartree–Fock_orbitals_[binding_eV,kinetic_eV,electrons]": [[10.3, 34.9, 4, "moved to the ionisation energy"], [14.3, 26.3, 6], [14.7, 24.9, 8], [24.5, 38.2, 4], [25.1, 35.1, 2], [31.1, 347.7, 10], [122.2, 166.8, 6], [178.2, 88.6, 2], [304.6, 435.9, 6]], "BEB_cross_section_Å²": {"10 eV": 0.11, "12 eV": 0.681, "15 eV": 1.65, "20 eV": 4.64, "30 eV": 8.56, "50 eV": 11.7, "70 eV": 12.4, "100 eV": 12.0, "200 eV": 9.55, "500 eV": 5.73, "1000 eV": 3.55}, "its_peak": {"eV": 72, "Å²": 12.4}, "BEB_rate_coefficient_for_Maxwellian_electrons_m³_per_s": {"kT = 2 eV": {"value": 3.4e-16, "with_the_methods'_highest_and_lowest_ionisation_energies": [3.2e-16, 4.2e-16]}, "kT = 3 eV": {"value": 2.6e-15, "with_the_methods'_highest_and_lowest_ionisation_energies": [2.5e-15, 3e-15]}, "kT = 5 eV": {"value": 1.7e-14, "with_the_methods'_highest_and_lowest_ionisation_energies": [1.6e-14, 1.8e-14]}, "kT = 10 eV": {"value": 8.6e-14, "with_the_methods'_highest_and_lowest_ionisation_energies": [8.6e-14, 9e-14]}}, "on_G₀W₀'s_levels": {"G₀W₀_levels_[binding_eV,kinetic_eV,electrons,make-up]": [[9.8, 37.6, 4, "73% C 2p"], [13.6, 27.4, 6, "58% C 2p, 39% H 1s"], [13.9, 25.8, 8, "59% C 2p, 29% H 1s"], [21.6, 50.2, 4, "48% C 2s, 37% H 1s"], [22.1, 45.5, 2, "48% C 2s, 36% H 1s"], [25.4, 342.4, 10, "97% Ga 3d"], [104.5, 165.6, 6, "100% Ga 3p", "DFT's"], [155.3, 87.9, 2, "99% Ga 3s", "DFT's"], [278.8, 435.5, 6, "99% C 1s", "DFT's"]], "BEB_cross_section_Å²": {"10 eV": 0.048, "12 eV": 0.564, "15 eV": 1.85, "20 eV": 4.99, "30 eV": 9.23, "50 eV": 12.5, "70 eV": 13.2, "100 eV": 12.8, "200 eV": 10.2, "500 eV": 6.18, "1000 eV": 3.84}, "its_peak": {"eV": 72, "Å²": 13.2}, "BEB_rate_coefficient_for_Maxwellian_electrons_m³_per_s": {"kT = 2 eV": 3.2e-16, "kT = 3 eV": 2.6e-15, "kT = 5 eV": 1.8e-14, "kT = 10 eV": 9.2e-14}, "agreement": "Its first level, at 9.80 eV, is 2% above ωB97M-V's vertical ionisation energy without its spin–orbit shift. Its peak is 6% above that on Hartree–Fock's levels, and its rate at kT = 3 eV is 1% above theirs."}, "in_ωB97M-V": {"dipole_moment_D": 0.01, "mean_polarisability_Å³": 10.3}, "atoms_in_ωB97X-D3(BJ)_Å": "Ga 0.000 0.000 0.000; C -1.644 0.278 -1.054; H -2.526 0.092 -0.417; H -1.703 -0.440 -1.888; H -1.730 1.296 -1.461; C 1.162 1.529 0.449; H 1.724 1.836 -0.450; H 1.894 1.296 1.237; H 0.571 2.405 0.764; C 0.489 -1.811 0.611; H 0.431 -1.862 1.712; H -0.162 -2.597 0.200; H 1.532 -2.045 0.343", "run_times": ["ωB97X-D3(BJ) relaxations of a neutral species, with its vibrations, and its single points in four functionals and with spin–orbit coupling, and its ions at that structure, its Hartree–Fock orbitals and its dipole in small fields, in PySCF (13 atoms): 462 s on 4 vCPUs (AMD EPYC).", "ωB97X-D3(BJ) single points of a neutral and its cation, with the neutral's Hartree–Fock orbitals and G0W0 levels, in PySCF (13 atoms): 74 s on 4 vCPUs (AMD EPYC)."]}